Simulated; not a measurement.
{"formula": "CsIO3", "space_group": "R3m", "property": "large polarons", "method": {"name": "r²SCAN, by Fröhlich's model and Feynman's solution of it, from the band masses, the Born charges and the vibrations at Γ", "program": "dft", "known_error": "In our tests on six simple semiconductors and halides, the electrons' coupling lay within 20% of the value that follows from measurements in five (listed by Devreese, arXiv:cond-mat/0004497) and was half of it in CuCl (whose measured phonon we took from memory), and holes, edges of d or f bands and compounds of Pb, Bi or Po weren't tested."}, "notes": ["Spin–orbit coupling is left out. Where an edge is made of the levels of I, other than s levels, it can change that carrier's mass severalfold, and the other values change with the mass.", "Masses are in electron masses, at the polar phonons' energy from each band edge, and α is the Fröhlich coupling. The model leaves out short-range forces, which can trap a carrier whatever its α.", "Here k is in the reciprocal vectors of the cell that is given.", "The remaining notes are on the crystal's structure and ground state.", "The gap in r²SCAN is typically 20 to 30% too narrow, by our tests.", "With spin–orbit coupling a gap in r²SCAN is usually too narrow, so it needn't be nearer the real one than the gap without."], "structure": {"cell": {"a": 6.632, "c": 8.122}, "sites": [["Cs", "3a", 0, 0, 0], ["I", "3a", 0, 0, 0.4823], ["O", "9b", 0.1399, 0.8601, 0.3787]], "relaxed_in": "r²SCAN", "starting_structure": "a calculated one from the Open Quantum Materials Database"}, "values": {"electron_frohlich_coupling": 3.08, "electron_polaron_binding_meV": 93, "electron_polaron_mass_m_e": 1.3, "hole_frohlich_coupling": 3.99, "hole_polaron_binding_meV": 123, "hole_polaron_mass_m_e": 3.0, "mean_longitudinal_polar_phonon_meV": 29}, "ground_state": {"method": "r²SCAN", "program": "dft", "energy_above_hull_meV_per_atom": 0, "magnetic_order": "none"}, "notes_on_the_results": {"notes": ["ε∞ is 3.19 and ε₀ is 6.39, and 1/ε∞ − 1/ε₀, as a mean over directions, is 0.157. The longitudinal polar modes that screen most lie between 11 and 100 meV. One mean stands for them only roughly.", "Electrons, at the zone-boundary point k = (0, 1, 0.5): the conductivity mass is 0.70, and α uses ⟨√m⟩² = 0.68, over 2 bands. Summed over the polar modes, α is 3.08, and with a mean phonon of 29 meV the length √(ħ/2mω) is 13.9 Å. The polaron is bound by 93.2 meV, and its mass is 1.3. The bands' mixing, which is left out, would make the polaron heavier.", "Holes, at the zone-boundary point k = (0, 1, 0.5): the conductivity mass is 1.1, and α uses ⟨√m⟩² = 1.2. Summed over the polar modes, α is 3.99, and with a mean phonon of 29 meV the length √(ħ/2mω) is 10.7 Å. The polaron is bound by 123 meV, and its mass is 3.0."]}, "run_times": {"this_property": ["r²SCAN DFPT Γ-point phonons, permittivity and Born charges with their ground state (5 atoms, 108 k-points, further k-points of its own for the field's response): 24 s on 4 vCPUs (AMD EPYC).", "r²SCAN single point with band energies (5 atoms, 108 k-points, bands at 56 k-points): 8 s on 4 vCPUs (AMD EPYC).", "Together these used 2.1 vCPU-minutes."]}}